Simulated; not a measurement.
{"formula": "Sr2CaPbBr8", "space_group": "P2/m", "property": "electric field gradients and quadrupole couplings", "method": {"name": "r²SCAN+rVV10", "program": "dft", "known_error": "In our tests on 74 crystals, 83 quadrupole couplings of various elements lay typically 10% from the measured ones, and within 25% four times in five, though small ones can be far off."}, "notes": ["The gradients are for atoms at rest. Vzz is the tensor's principal value of largest size. A coupling is the size of eQVzz/h, for the isotope's tabulated quadrupole moment Q (Stone, IAEA, INDC(NDS)-0833, 2021). A site's number counts its element's sites in the structure's order.", "Spin–orbit coupling is left out, which can move the gradients at and beside Pb. In our tests it moved some heavy elements' by next to nothing, and Bi's in Bi₂Se₃ by over half.", "We haven't compared a gradient at Pb with measurement, so the known error doesn't cover it.", "The remaining notes are on the crystal's structure and ground state.", "Without spin–orbit coupling, the gap in r²SCAN+rVV10 of a halide of Tl or Pb is typically about 10% too narrow.", "With spin–orbit coupling a gap in r²SCAN+rVV10 is usually too narrow, so it needn't be nearer the real one than the gap without."], "caution": "Some of these results are doubtful; see the notes after them.", "structure": {"cell": {"a": 6.725, "b": 9.02, "c": 7.035, "beta": 90.22}, "sites": [["Sr", "2i", 0, 0.2464, 0], ["Ca", "1g", 0.5, 0, 0.5], ["Pb", "1h", 0.5, 0.5, 0.5], ["Br", "2m", 0.2568, 0, 0.159], ["Br", "2n", 0.2522, 0.5, 0.1441], ["Br", "4o", 0.257, 0.2401, 0.6447]], "relaxed_in": "r²SCAN+rVV10", "starting_structure": "a calculated one from the Alexandria database"}, "values": {"sites": {"Sr": {"Vzz_1e21_V_per_m2": -1.23, "asymmetry": 0.98, "isotope": "87Sr", "quadrupole_coupling_size_MHz": 9.05, "highest_NQR_line_MHz": 1.38}, "Ca": {"Vzz_1e21_V_per_m2": 0.62, "asymmetry": 0.96, "isotope": "43Ca", "quadrupole_coupling_size_MHz": 0.61, "highest_NQR_line_MHz": 0.118}, "Pb": {"Vzz_1e21_V_per_m2": 5.55, "asymmetry": 0.6}, "Br1": {"Vzz_1e21_V_per_m2": -9.06, "asymmetry": 0.84, "Vzz_axis": "at 79° to its shortest bond (to Ca)", "isotope": "79Br", "quadrupole_coupling_size_MHz": 67.6, "highest_NQR_line_MHz": 37.6}, "Br2": {"Vzz_1e21_V_per_m2": 11.6, "asymmetry": 0.77, "Vzz_axis": "towards a neighbouring Pb", "isotope": "79Br", "quadrupole_coupling_size_MHz": 86.3, "highest_NQR_line_MHz": 47.2}, "Br3": {"Vzz_1e21_V_per_m2": -12.3, "asymmetry": 0.56, "Vzz_axis": "at 81° to its shortest bond (to Ca)", "isotope": "79Br", "quadrupole_coupling_size_MHz": 91.7, "highest_NQR_line_MHz": 48.2}}}, "ground_state": {"method": "r²SCAN+rVV10", "program": "dft", "energy_above_hull_meV_per_atom": 42, "magnetic_order": "none"}, "notes_on_the_results": {"notes": ["By Löwdin's projections, Br1's p orbital along the axis of Vzz holds 1.87 electrons, and the two across it 1.80 each on average; Br2's p orbital along the axis of Vzz holds 1.73 electrons, and the two across it 1.86 each on average; Br3's p orbital along the axis of Vzz holds 1.90 electrons, and the two across it 1.78 each on average. These counts move charge from anions to cations, so they compare only between sites with like neighbours, and to about 0.03 electron. In our tests an imbalance of under 0.2 electron followed the gradient poorly.", "Where the asymmetry is near 1, Vzz's sign and axis say little."]}, "run_times": {"this_property": ["r²SCAN+rVV10 single point with electric field gradients (12 atoms, 96 k-points): 14 s on 16 vCPUs (Intel Xeon).", "r²SCAN+rVV10 single point (12 atoms, 96 k-points): 6 s on 16 vCPUs (AMD EPYC).", "Together these used 5.3 vCPU-minutes."]}}